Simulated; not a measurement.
{"material": "amorphous B₆₅Al₃₅ oxide", "family": "silicate glasses and oxynitrides", "design": {"base": "Al", "second": "B", "second_percent": 65, "third": null, "third_percent": 0, "fourth": null, "fourth_percent": 0, "nitrogen": 0}, "nominal_atomic_percent": {"Al": 14.0, "B": 26.0, "O": 60.0}, "method": "One cell of this glass, which learned potentials quenched from the melt and DFT then relaxed. One cell's values scatter about the glass's. Springs kept the hot anions from pairing. So fast a quench leaves more disorder than a real glass has, and the composition may really crystallise or unmix. VASP then calculated the cells in r²SCAN+rVV10 at one k-point, without spin. A cell counts as relaxed if no force is over 0.15 eV/Å. A learned potential proposes how the ions follow a strain or a field, and directions in which it slides are pinned. That can leave one cell's modulus a fifth too high. The moduli are Voigt's averages, an upper bound. Neighbours are counted within 1.32 times the cation's usual distance to its three nearest anions, and their means are over the cations. The mean bond length averages each kind of bond's median. The formation energy is from the elements' crystals and molecules, whose runs had their own cutoff and k-meshes, with no correction. The electrons' responses are plain r²SCAN's. The spectrum is of independent electrons on a finer mesh, with the empty bands raised by HSE06's shift. Tauc's line is fitted where α is 30,000 to 200,000 per cm, and no gap is given where it ends well below the cells' lowest transitions. The index is at 633 nm, from ε∞ in a finite field, with that spectrum's dispersion.", "check_against_measurements": {"summary": "Against measurements on dense films and bulk glasses of oxides and oxynitrides, this method's mean error, and its root-mean-square error in a change, were: density 1% low and 5% (45 cases); Young's modulus 18% low and 21% (29 cases); index 1% high and 3% (34 cases); dielectric constant κ 3% low and 37% (76 cases); Tauc gap 13% low and 23% (31 cases, and 1 with no value). Over amorphous materials of all sorts, they were 1% high and 2% for 50 bond lengths, and 1% high and 13% for 53 coordination numbers. No formation energy or thermal conductivity was compared.", "properties": {"density": {"bar": "met", "least_change_taken_as_resolved": "12%"}, "Young's modulus": {"bar": "missed, with an error in a change of 21% (23% among films), against a bar of 11% and 64% for predicting no change", "least_change_taken_as_resolved": "26%"}, "refractive index": {"bar": "missed, with an error in a change of 4.1% among films, against a bar of 3.5% and 19% for predicting no change", "least_change_taken_as_resolved": "7%"}, "dielectric constant κ": {"bar": "missed, with an error in a change of 37% (45% among films), against a bar of 15% and 90% for predicting no change", "least_change_taken_as_resolved": "57%"}, "Tauc gap": {"bar": "missed, with an error in a change of 23%, against a bar of 9% and 39% for predicting no change", "least_change_taken_as_resolved": "26%"}, "mean bond length": {"bar": "missed, with an error in a change of 2.7% among films, against a bar of 2% and 22% for predicting no change", "least_change_taken_as_resolved": "4%"}, "mean coordination number": {"bar": "missed, with an error in a change of 13% (15% among films), against a bar of 10% and 69% for predicting no change", "least_change_taken_as_resolved": "17%"}}}, "atoms_in_the_cell": {"Al": 14, "B": 26, "O": 60}, "density_g_per_cm3": 2.261, "youngs_modulus_gpa": 58.201, "mean_coordination": 3.55, "mean_bond_length_angstrom": 1.567, "formation_energy_ev_per_atom": -2.726, "static_dielectric_constant": 4.738, "refractive_index": 1.535, "tauc_gap_ev": 6.802, "bulk_modulus_gpa": 48.814, "shear_modulus_gpa": 22.363, "electronic_dielectric_constant": 2.327, "hse06_gap_between_levels_at_gamma_ev": 6.051, "failures": [], "structure_from_the_learned_potential": {"cubic_cell_side_angstrom": 10.571, "positions_angstrom": {"Al": [[7.972, 4.338, 10.377], [6.359, 1.114, 6.829], [1.821, 0.248, 4.895], [3.628, 10.197, 7.571], [0.606, 10.503, 7.572], [4.502, 9.042, 5.384], [7.141, 2.872, 2.513], [5.363, 3.483, 4.691], [9.137, 1.422, 8.709], [4.518, 8.154, 2.207], [1.551, 2.822, 8.292], [6.323, 6.553, 4.155], [9.787, 9.316, 4.902], [10.552, 4.111, 2.075]], "B": [[10.164, 3.763, 9.881], [0.955, 4.902, 6.461], [1.775, 6.908, 10.447], [1.92, 2.22, 3.062], [0.035, 6.685, 1.629], [4.306, 7.916, 8.28], [2.651, 9.015, 3.089], [8.503, 3.977, 4.047], [5.65, 2.685, 0.079], [4.334, 2.295, 2.156], [8.222, 6.436, 2.23], [4.239, 6.589, 10.35], [7.199, 5.412, 7.829], [0.517, 7.419, 8.364], [9.168, 4.6, 6.355], [8.492, 10.291, 0.203], [4.458, 2.072, 8.629], [5.12, 9.07, 10.246], [0.621, 7.17, 5.791], [5.176, 5.459, 6.498], [8.328, 0.216, 2.816], [9.361, 8.884, 9.118], [3.228, 4.108, 6.161], [6.929, 9.07, 5.586], [5.926, 5.931, 1.383], [6.454, 9.831, 1.438]], "O": [[4.257, 6.777, 8.939], [7.658, 1.328, 3.073], [4.653, 2.142, 0.826], [5.18, 5.608, 0.325], [3.345, 10.404, 5.776], [6.066, 6.033, 7.338], [0.766, 7.326, 0.682], [9.856, 7.633, 8.942], [0.499, 5.706, 2.421], [2.111, 10.189, 8.293], [8.962, 3.649, 2.779], [1.199, 2.945, 2.184], [3.2, 2.48, 8.623], [1.47, 1.803, 4.256], [1.646, 9.667, 3.625], [5.417, 6.553, 2.549], [4.64, 9.136, 8.967], [5.317, 2.904, 2.929], [8.469, 9.088, 10.147], [5.939, 2.434, 5.873], [2.964, 8.847, 1.801], [4.041, 8.303, 6.991], [6.858, 3.154, 0.686], [6.029, 10.074, 5.97], [5.451, 5.368, 5.132], [1.575, 6.955, 9.07], [7.138, 3.927, 4.013], [7.942, 4.836, 6.816], [0.666, 7.752, 7.048], [10.31, 4.789, 7.093], [0.869, 3.776, 9.56], [3.589, 3.551, 5.041], [2.963, 6.467, 0.355], [7.462, 5.39, 9.127], [8.228, 9.059, 5.693], [9.058, 3.21, 9.257], [7.924, 6.551, 3.524], [0.003, 7.752, 4.786], [7.311, 5.662, 1.358], [9.251, 7.001, 1.605], [5.88, 10.064, 0.199], [4.837, 0.944, 7.908], [7.819, 10.19, 1.5], [4.908, 7.933, 0.388], [3.74, 8.415, 3.905], [3.213, 1.814, 2.674], [5.511, 2.715, 9.309], [5.87, 9.292, 2.479], [0.376, 10.342, 5.843], [0.27, 1.649, 7.981], [9.247, 10.099, 3.43], [9.687, 4.395, 0.474], [1.888, 3.898, 6.757], [4.013, 4.916, 6.949], [7.801, 1.176, 7.695], [9.755, 9.965, 8.408], [1.282, 5.927, 5.672], [8.966, 0.887, 10.425], [6.088, 8.038, 5.068], [9.366, 4.194, 5.055]]}}, "structure_relaxed_by_dft": {"cubic_cell_side_angstrom": 10.593, "positions_angstrom": {"Al": [[7.998, 4.351, 10.41], [6.368, 1.11, 6.832], [1.842, 0.229, 4.92], [3.64, 10.211, 7.598], [0.596, 10.541, 7.57], [4.525, 9.05, 5.4], [7.142, 2.898, 2.515], [5.365, 3.49, 4.701], [9.15, 1.434, 8.71], [4.555, 8.164, 2.221], [1.555, 2.83, 8.289], [6.336, 6.557, 4.167], [9.814, 9.345, 4.884], [10.553, 4.137, 2.099]], "B": [[10.194, 3.75, 9.908], [0.95, 4.911, 6.465], [1.771, 6.935, 10.464], [1.932, 2.25, 3.123], [0.007, 6.722, 1.623], [4.302, 7.921, 8.31], [2.678, 9.045, 3.08], [8.507, 3.969, 4.074], [5.667, 2.676, 0.077], [4.343, 2.312, 2.161], [8.228, 6.449, 2.23], [4.241, 6.583, 10.382], [7.223, 5.419, 7.87], [0.517, 7.439, 8.364], [9.179, 4.589, 6.387], [8.499, 10.312, 0.176], [4.469, 2.067, 8.629], [5.112, 9.079, 10.281], [0.618, 7.182, 5.775], [5.195, 5.47, 6.531], [8.345, 0.233, 2.8], [9.37, 8.912, 9.11], [3.234, 4.125, 6.177], [6.96, 9.083, 5.585], [5.936, 5.92, 1.388], [6.479, 9.845, 1.433]], "O": [[4.273, 6.779, 8.968], [7.638, 1.331, 3.027], [4.692, 2.108, 0.841], [5.173, 5.59, 0.343], [3.363, 10.404, 5.795], [6.085, 6.038, 7.376], [0.753, 7.35, 0.673], [9.876, 7.662, 8.941], [0.452, 5.742, 2.43], [2.1, 10.207, 8.271], [8.955, 3.671, 2.791], [1.178, 2.989, 2.284], [3.205, 2.463, 8.582], [1.523, 1.804, 4.327], [1.679, 9.706, 3.621], [5.436, 6.56, 2.557], [4.579, 9.152, 9.019], [5.317, 2.951, 2.929], [8.456, 9.113, 10.125], [5.9, 2.421, 5.887], [3.005, 8.863, 1.795], [4.08, 8.313, 7.014], [6.869, 3.166, 0.682], [6.058, 10.09, 5.973], [5.48, 5.378, 5.16], [1.581, 6.994, 9.081], [7.141, 3.913, 4.045], [7.955, 4.824, 6.855], [0.658, 7.75, 7.04], [10.33, 4.805, 7.106], [0.88, 3.759, 9.58], [3.589, 3.589, 5.042], [2.957, 6.484, 0.356], [7.5, 5.413, 9.167], [8.264, 9.073, 5.68], [9.076, 3.212, 9.28], [7.933, 6.53, 3.529], [0.008, 7.779, 4.769], [7.324, 5.66, 1.355], [9.243, 7.043, 1.598], [5.888, 10.074, 0.197], [4.865, 0.922, 7.927], [7.85, 10.194, 1.485], [4.939, 7.927, 0.398], [3.774, 8.443, 3.907], [3.209, 1.852, 2.669], [5.506, 2.716, 9.329], [5.901, 9.306, 2.481], [0.383, 10.351, 5.841], [0.261, 1.664, 7.976], [9.275, 10.165, 3.434], [9.714, 4.385, 0.485], [1.89, 3.916, 6.771], [4.024, 4.927, 6.974], [7.816, 1.193, 7.689], [9.776, 9.998, 8.409], [1.272, 5.931, 5.664], [8.977, 0.889, 10.423], [6.113, 8.047, 5.077], [9.372, 4.166, 5.088]]}}, "run_times": ["melt and quench on the learned potential PET-MAD-S 1.6 (with VASP's single points, to correct its pressure), 6 runs (100 atoms): 6,626 to 6,949 s each on 4 vCPUs (AMD EPYC).", "r²SCAN+rVV10 relaxation in VASP, 6 runs (100 atoms): 188 to 558 s each on 16 vCPUs (AMD EPYC, Intel Xeon).", "r²SCAN response to a field in VASP, 4 runs (100 atoms): 695 to 1,172 s each on 16 vCPUs (AMD EPYC, Intel Xeon).", "r²SCAN response to a field in VASP (again, by damped steps, as the Born charges had missed their sum rule) (100 atoms): 1,668 s on 16 vCPUs (AMD EPYC).", "r²SCAN+rVV10 force constants in VASP, 4 runs (100 atoms): 382 to 650 s each on 16 vCPUs (AMD EPYC, Intel Xeon).", "r²SCAN+rVV10 elastic constants in VASP, 6 runs (100 atoms): 567 to 838 s each on 16 vCPUs (AMD EPYC, Intel Xeon).", "HSE06 levels in VASP, 4 runs (100 atoms): 76 to 130 s each on 16 vCPUs (AMD EPYC, Intel Xeon).", "r²SCAN optical spectrum in VASP, 4 runs (100 atoms): 345 to 564 s each on 16 vCPUs (AMD EPYC, Intel Xeon)."]}